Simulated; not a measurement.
{"material": "amorphous SiO₂/largely crystalline HfO₂ with an oxide layer of 75% Ra and 25% Dy", "family": "dipole layers between amorphous silica and largely crystalline hafnia", "design": {"dopant": "Ra", "codopant": "Dy", "share": 25}, "added_cations_1e14_per_cm2": {"Dy": 1.81, "Ra": 5.44}, "method": "Learned potentials made this structure. NEP89 quenched the two films, and PET-MAD relaxed them, and then, with every mass set to 25 u, melted the middle of the stack at 5000 K, held it at 3200 K for 4.5 ps, cooled it to 1400 K in 9 ps and then to 100 K, and relaxed it. r²SCAN in our DFT code at 500 eV (PAW, Γ point, dipole correction) then relaxed it for up to 12 steps, towards 0.12 eV/Å. Atoms tagged 0 stayed where the potentials put them, and those tagged 2 moved as one body. The undoped stacks' and crystalline oxides' values were calculated beforehand in our DFT code, with the same PAW files. A threshold shift is the vacuum step of a blank, which is the same stack with a layer of HfO₂, less this stack's. The learned potential is poor for open 4f shells, so it melted Y in place of Dy, and only the DFT relaxation tells the two apart. There Dy is trivalent, with its 4f electrons held in the core, so their levels are left out of the gap.", "check_against_measurements": "This method missed its check: for six elements, differences between mean shifts were 0.32 V off, where 0.25 was allowed and predicting no change gives 0.44. That supports a large change's direction, and not its size. The other quantities are unchecked. Measured with Dy alone, in other stacks: about −0.25 V from a 1 nm cap, of which an unknown share reached the interface (Van Elshocht et al., Journal of Vacuum Science and Technology B 27, 209, 2009). No measured shift was compared for Ra.", "limits": "There is no silicon channel, gate metal or fixed charge, and the layer was put at the interface by hand. The potentials have no explicit long-range electrostatics. PET-MAD's energies favour large dipoles more than r²SCAN's do, so it probably exaggerates differences between layers. The slab's free faces can set its gap. The melt's height is fixed by an assumed volume for each oxide, which the added thickness mostly repeats.", "note": "This is one small glass. Its step scatters from glass to glass by 0.6 to 1.2 V, depending on the layer, so only the mean of many is a prediction. A state's shares are as our DFT code divides it among the atoms, and another division would give other shares.", "caution": "Some of these results are doubtful; see the notes after them.", "zero_of_the_shifts": "The blank only adds HfO₂ to HfO₂, which should shift nothing, yet its vacuum step lies 0.26 ± 0.05 V from that of the stack with no layer, for an unknown cause. So the zero of these shifts is unsure by about that much, and those from the blank were mostly more negative than the measured ones.", "threshold_shift_of_all_cells_V": {"mean": -1.025, "standard_error": 0.08, "cells": 124, "mean_from_the_stack_with_no_layer": -0.768}, "r2SCAN": {"vacuum_step_hafnia_less_silica_eV": -1.491, "slab_gap_eV": 3.97, "highest_filled_state_shares": {"Si": 0.03, "O": 0.94, "Hf": 0.01, "Dy": 0.0, "Ra": 0.02}, "lowest_empty_state_shares": {"Si": 0.02, "O": 0.54, "Hf": 0.05, "Dy": 0.01, "Ra": 0.37}, "threshold_shift_V": -0.651, "largest_force_left_eV_per_angstrom": 0.074, "dopants": {"Dy": {"effective_coordination_number": 4.94, "oxygen_bond_angstrom": 2.216, "share_of_its_oxygens_on_Si": 1.0, "share_of_its_oxygens_on_Hf": 0.0}, "Ra": {"effective_coordination_number": 5.01, "oxygen_bond_angstrom": 2.753, "share_of_its_oxygens_on_Si": 0.59, "share_of_its_oxygens_on_Hf": 0.5}}, "Si_O_Si_bridges": 41, "oxygens_on_one_Si": 14, "O_O_bonds": 0}, "structure_from_the_learned_potentials": {"cell_angstrom": [10.5, 10.5, 30.0], "elements": "Si Si O O O Si O Si Si O O Si O O Si O O O O O O Si O O Si Si Si Si O O O Si O O O O Si O Si O O O O O Si O O O Si O O Si O Si O O Si O O O Si O Si O O O O O Si O Si O Hf O Hf O O O O O O O O O Hf Hf Hf Hf O O O O O O O Hf Hf Hf O O O O O Hf Hf O O O O Hf O Hf O O O Hf O Hf Hf O Hf O O Hf O O O O Hf Hf Hf O Hf O O O O O Hf O Hf O O O Dy O Ra Ra Dy O O O O Ra O O Ra Ra Ra O O", "tags": "11010011101110000100101101000010011000100000001101111100010111110011101111111111112121212122211211222122222122221212212212121221212111212111122211111111111111111", "positions_angstrom": [[7.007, 7.533, 12.157], [5.664, 7.509, 9.588], [6.332, 1.3, 5.296], [6.441, 5.938, 12.261], [5.314, 8.679, 8.504], [4.929, 1.329, 6.15], [4.08, 0.474, 12.599], [9.615, 3.434, 9.897], [2.928, 3.446, 12.295], [9.841, 3.925, 7.023], [3.824, 4.808, 12.169], [9.088, 1.096, 12.103], [2.088, 5.6, 10.13], [1.359, 10.039, 5.543], [8.41, 9.022, 7.49], [3.289, 8.158, 5.723], [5.456, 6.79, 6.519], [9.958, 4.723, 10.811], [3.045, 9.826, 7.736], [9.927, 9.384, 7.061], [4.396, 6.599, 10.09], [8.284, 3.799, 7.485], [3.303, 2.462, 11.068], [3.35, 2.694, 13.708], [10.483, 0.13, 6.188], [0.956, 9.888, 11.732], [7.74, 1.018, 6.07], [6.879, 6.454, 7.214], [4.402, 2.863, 6.23], [0.426, 1.409, 7.058], [1.343, 3.744, 12.464], [3.821, 6.833, 6.502], [3.861, 0.31, 5.46], [5.936, 5.376, 20.836], [9.169, 4.218, 17.281], [8.003, 7.577, 6.885], [0.567, 2.962, 7.449], [3.082, 6.84, 7.98], [0.12, 4.888, 12.283], [7.867, 2.301, 7.057], [8.279, 9.181, 9.082], [9.19, 0.723, 5.317], [6.716, 6.516, 8.833], [3.444, 5.372, 5.876], [4.472, 10.071, 8.509], [1.948, 3.514, 6.875], [6.27, 4.16, 17.265], [4.362, 0.12, 10.018], [2.856, 9.693, 6.106], [9.501, 4.55, 13.396], [9.241, 2.205, 10.894], [3.306, 5.748, 9.144], [6.053, 8.209, 11.004], [7.714, 4.581, 16.532], [8.104, 3.951, 9.077], [0.556, 2.949, 9.068], [3.469, 4.04, 6.825], [8.464, 7.682, 11.412], [7.447, 10.14, 6.852], [0.023, 0.424, 12.598], [4.733, 1.734, 13.503], [1.964, 0.291, 10.86], [4.996, 5.589, 13.06], [0.766, 6.276, 12.725], [3.98, 4.497, 8.33], [5.157, 0.792, 7.684], [10.484, 9.12, 10.651], [8.285, 10.331, 11.444], [3.446, 0.837, 11.118], [7.414, 4.981, 6.789], [8.862, 9.063, 10.598], [7.032, 8.203, 13.603], [7.703, 6.637, 20.583], [9.504, 7.907, 20.986], [7.719, 1.411, 20.638], [5.797, 2.5, 12.63], [9.302, 9.499, 17.194], [4.454, 2.424, 18.962], [7.668, 8.152, 19.113], [0.653, 7.634, 18.87], [5.152, 1.124, 14.933], [9.466, 2.629, 21.034], [2.46, 9.567, 24.695], [5.881, 7.896, 21.012], [2.458, 2.883, 23.17], [2.36, 3.82, 19.193], [5.958, 8.132, 23.175], [9.624, 9.001, 19.05], [4.208, 6.729, 22.689], [5.966, 2.63, 21.051], [9.46, 9.563, 24.7], [7.708, 9.251, 22.883], [2.458, 1.507, 24.642], [3.824, 10.166, 19.494], [9.206, 0.184, 20.156], [4.21, 0.218, 24.267], [2.431, 8.746, 18.859], [9.438, 4.024, 19.307], [2.459, 6.757, 24.645], [0.708, 9.25, 22.88], [0.711, 6.73, 22.688], [4.175, 4.941, 19.035], [0.708, 4.0, 22.877], [5.958, 2.884, 23.17], [7.71, 0.216, 24.268], [2.456, 4.316, 24.696], [7.707, 6.731, 22.689], [2.461, 7.815, 20.934], [4.207, 1.48, 22.686], [7.709, 5.467, 24.268], [0.711, 1.479, 22.684], [9.459, 2.883, 23.169], [0.729, 5.014, 19.023], [5.96, 4.312, 24.699], [7.7, 5.212, 19.131], [4.208, 5.467, 24.27], [7.71, 1.479, 22.685], [5.757, 8.99, 19.116], [0.709, 5.466, 24.267], [9.459, 6.754, 24.642], [0.549, 1.274, 20.498], [4.209, 4.001, 22.882], [5.768, 9.725, 17.28], [9.459, 8.133, 23.174], [4.245, 7.581, 18.879], [4.212, 9.253, 22.878], [9.459, 1.503, 24.638], [0.548, 2.498, 18.96], [2.46, 8.133, 23.172], [4.378, 1.27, 20.554], [0.71, 0.218, 24.266], [7.718, 6.069, 15.959], [4.161, 6.4, 20.608], [2.447, 5.219, 20.819], [5.958, 9.561, 24.704], [6.203, 0.172, 20.207], [9.459, 4.314, 24.697], [2.463, 2.245, 20.802], [6.016, 3.984, 19.335], [9.469, 5.389, 20.833], [0.73, 6.438, 20.582], [5.96, 1.501, 24.637], [7.709, 4.001, 22.88], [5.956, 6.752, 24.645], [7.393, 3.732, 13.36], [2.482, 3.671, 17.178], [3.398, 1.109, 16.926], [4.169, 5.538, 16.465], [2.524, 6.975, 11.792], [5.478, 4.742, 14.306], [1.806, 8.869, 12.605], [1.05, 10.16, 19.443], [2.625, 9.071, 16.972], [9.348, 7.797, 15.061], [4.15, 6.928, 13.367], [7.853, 3.39, 15.405], [7.591, 0.99, 16.653], [4.789, 8.998, 14.774], [0.254, 3.324, 15.335], [8.484, 1.769, 13.402], [7.709, 2.589, 19.041]]}, "structure_after_r2SCAN": {"cell_angstrom": [10.5, 10.5, 30.0], "elements": "Si Si O O O Si O Si Si O O Si O O Si O O O O O O Si O O Si Si Si Si O O O Si O O O O Si O Si O O O O O Si O O O Si O O Si O Si O O Si O O O Si O Si O O O O O Si O Si O Hf O Hf O O O O O O O O O Hf Hf Hf Hf O O O O O O O Hf Hf Hf O O O O O Hf Hf O O O O Hf O Hf O O O Hf O Hf Hf O Hf O O Hf O O O O Hf Hf Hf O Hf O O O O O Hf O Hf O O O Dy O Ra Ra Dy O O O O Ra O O Ra Ra Ra O O", "tags": "11010011101110000100101101000010011000100000001101111100010111110011101111111111112121212122211211222122222122221212212212121221212111212111122211111111111111111", "positions_angstrom": [[7.018, 7.458, 12.102], [5.659, 7.507, 9.583], [6.332, 1.3, 5.296], [6.454, 5.87, 12.135], [5.314, 8.679, 8.504], [4.929, 1.329, 6.15], [4.042, 0.418, 12.549], [9.609, 3.421, 9.903], [2.94, 3.39, 12.252], [9.841, 3.925, 7.023], [3.854, 4.726, 12.046], [9.158, 1.032, 12.063], [2.07, 5.596, 10.107], [1.359, 10.039, 5.543], [8.41, 9.022, 7.49], [3.289, 8.158, 5.723], [5.456, 6.79, 6.519], [9.959, 4.676, 10.854], [3.045, 9.826, 7.736], [9.927, 9.384, 7.061], [4.391, 6.596, 10.076], [8.284, 3.799, 7.485], [3.229, 2.396, 11.012], [3.417, 2.646, 13.636], [10.483, 0.13, 6.188], [1.017, 9.825, 11.617], [7.74, 1.018, 6.07], [6.879, 6.454, 7.214], [4.402, 2.863, 6.23], [0.426, 1.409, 7.058], [1.369, 3.727, 12.497], [3.821, 6.833, 6.502], [3.861, 0.31, 5.46], [5.897, 5.223, 20.71], [9.126, 4.08, 17.153], [8.003, 7.577, 6.885], [0.567, 2.962, 7.449], [3.082, 6.84, 7.98], [0.137, 4.852, 12.325], [7.867, 2.301, 7.057], [8.279, 9.181, 9.082], [9.19, 0.723, 5.317], [6.716, 6.516, 8.833], [3.444, 5.372, 5.876], [4.472, 10.071, 8.509], [1.948, 3.514, 6.875], [6.235, 3.939, 17.163], [4.445, 0.12, 10.007], [2.856, 9.693, 6.106], [9.53, 4.525, 13.444], [9.197, 2.185, 10.88], [3.298, 5.745, 9.141], [6.062, 8.194, 10.991], [7.653, 4.423, 16.436], [8.104, 3.951, 9.077], [0.556, 2.949, 9.068], [3.469, 4.04, 6.825], [8.472, 7.604, 11.35], [7.447, 10.14, 6.852], [0.143, 0.429, 12.448], [4.78, 1.67, 13.401], [2.023, 0.158, 10.679], [5.037, 5.477, 12.951], [0.765, 6.265, 12.719], [3.98, 4.497, 8.33], [5.157, 0.792, 7.684], [10.507, 9.03, 10.602], [8.343, 10.261, 11.447], [3.448, 0.784, 11.064], [7.414, 4.981, 6.789], [8.886, 8.996, 10.581], [7.038, 8.076, 13.559], [7.663, 6.492, 20.435], [9.475, 7.748, 20.863], [7.68, 1.25, 20.478], [5.867, 2.348, 12.481], [9.306, 9.373, 17.056], [4.364, 2.295, 18.86], [7.634, 8.012, 18.991], [0.629, 7.493, 18.726], [5.219, 1.069, 14.816], [9.422, 2.477, 20.899], [2.418, 9.389, 24.552], [5.838, 7.737, 20.889], [2.416, 2.705, 23.026], [2.331, 3.683, 19.024], [5.916, 7.954, 23.032], [9.599, 8.872, 18.887], [4.166, 6.55, 22.546], [5.928, 2.478, 20.918], [9.418, 9.385, 24.556], [7.666, 9.072, 22.739], [2.416, 1.329, 24.499], [3.778, 10.025, 19.367], [9.173, 0.036, 20.009], [4.168, 0.04, 24.124], [2.406, 8.611, 18.699], [9.396, 3.877, 19.166], [2.417, 6.579, 24.501], [0.666, 9.072, 22.736], [0.669, 6.551, 22.545], [4.148, 4.814, 18.896], [0.666, 3.822, 22.733], [5.916, 2.706, 23.026], [7.668, 0.038, 24.125], [2.414, 4.137, 24.553], [7.665, 6.552, 22.546], [2.424, 7.669, 20.806], [4.165, 1.301, 22.542], [7.667, 5.289, 24.125], [0.669, 1.3, 22.54], [9.417, 2.705, 23.026], [0.678, 4.869, 18.909], [5.918, 4.134, 24.555], [7.652, 5.057, 19.013], [4.166, 5.289, 24.127], [7.668, 1.301, 22.542], [5.721, 8.873, 18.977], [0.667, 5.288, 24.124], [9.417, 6.576, 24.499], [0.511, 1.13, 20.334], [4.167, 3.823, 22.738], [5.75, 9.649, 17.199], [9.417, 7.955, 23.03], [4.222, 7.45, 18.739], [4.17, 9.075, 22.735], [9.417, 1.325, 24.495], [0.516, 2.349, 18.81], [2.418, 7.955, 23.029], [4.33, 1.118, 20.417], [0.668, 0.04, 24.122], [7.553, 5.933, 15.946], [4.13, 6.251, 20.449], [2.412, 5.082, 20.676], [5.916, 9.383, 24.56], [6.147, 0.015, 20.126], [9.417, 4.135, 24.553], [2.41, 2.095, 20.694], [5.962, 3.822, 19.203], [9.422, 5.242, 20.7], [0.688, 6.292, 20.432], [5.918, 1.323, 24.493], [7.667, 3.823, 22.736], [5.914, 6.574, 24.501], [7.442, 3.62, 13.238], [2.431, 3.566, 17.047], [3.42, 1.026, 16.784], [4.233, 5.466, 16.322], [2.547, 6.915, 11.805], [5.542, 4.577, 14.144], [1.879, 8.843, 12.525], [1.017, 10.023, 19.281], [2.642, 8.926, 16.825], [9.302, 7.468, 14.975], [4.175, 6.783, 13.349], [7.819, 3.285, 15.27], [7.546, 0.859, 16.349], [4.703, 8.946, 14.662], [0.17, 2.968, 15.268], [8.598, 1.653, 13.41], [7.669, 2.419, 18.898]]}, "notes_on_the_results": {"known_limit": "Where our DFT code holds a lanthanide's 4f shell in the core, it uses pslibrary's PAW files with an added f projector. That projector was set by agreement with VASP, so a repeat in VASP isn't wholly independent. "}, "run_times": ["melt and quench of 2 cells with the learned potential PET-MAD, 64 runs (161 atoms): 2,037 to 5,938 s each on 4 vCPUs (AMD EPYC, Intel Xeon).", "r²SCAN relaxation in our DFT code, 127 runs (161 atoms): 320 to 2,757 s each on 16 vCPUs (AMD EPYC, Intel Xeon).", "HSE06 single point in our DFT code, 4 runs (161 atoms): 553 to 1,303 s each on 16 vCPUs (AMD EPYC, Intel Xeon)."]}